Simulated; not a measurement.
{"material": "amorphous Ti₀.₆Ca₀.₄O₁.₁₆N₀.₂₉ on GaN", "family": "amorphous insulators on GaN and silicon carbide", "design": {"channel": "GaN", "host": "Ti", "guest": "Ca", "share": 0.4, "nitrogen": 0.2}, "what": "one periodic stack of amorphous Ti₀.₆Ca₀.₄O₁.₁₆N₀.₂₉ and GaN(0001), with two interfaces", "formula": "Ca19Ga120Ti28H18N136O60", "method": "Quenched from the melt with the learned potential PET-MAD, and partly relaxed in r²SCAN with the channel's inner planes held. The barriers use this stack's line-up, HSE06 edges for the channel, and dielectric-dependent PBE0 edges for the vibrating glass. The channel is two mirrored halves, whose backs are capped with hydrogen and face each other across a gap.", "check_against_measurements": {"summary": "Barriers for holes were compared with 18 photoemission values from three groups, mostly of simple oxides on GaN. A change of insulator within one group's values was 0.63 eV off, against 1.03 eV for predicting no change, but among the metal oxides alone it was hardly better than predicting no change. Barriers for electrons failed the same check (1.6 eV off, no better than no change), and oxynitrides, the interface's own dipole and the other properties are unchecked.", "properties": {"barrier for holes": {"bar": "missed, with an error in a change of 0.63 eV, where 0.5 was allowed and predicting no change gives 1.03", "least_change_taken_as_resolved": "0.65 eV"}}, "failed": {"barrier for electrons": "an error in a change of 1.63 eV, against a bar of 0.50 and 1.60 for predicting no change"}}, "known_limit": "Against 12 measured cases on GaN and SiC, ten of this method's conduction edges were within about 0.8 eV, as often high as low. MgO's was about 3 eV too low, and that of an oxide of Al and Ti 1.5 eV too high. So a change in the barrier for electrons between insulators was no better than predicting none.", "caveats": ["By our own rule, a cell is partly crystallised if its cations' strongest Bragg peak is over half a perfect crystal's. Glassy ones have 0.15 to 0.4 of it, and some lie between.", "The hybrid's gaps of these glasses can miss those of real films by about 2 eV either way. Silica's is 9.9 eV against a measured 8.9 (Afanas'ev and Stesmans, 2000), and MgO's barriers on GaN are 2.3 eV for holes and 0.1 for electrons, against a measured 1.2 and 2.8 (Supardan and colleagues, 2019)."], "against_photoemission": "This very pair wasn't compared. In the check's TiO₂ on GaN, the insulator's conduction edge over the channel's valence edge is 0.53 eV above one group's measured value, and the barrier for holes is 0.34 eV above one group's measured value. Nitrogen moves the valence edge, and this design may miss by another amount.", "quench_ps": 13.8, "partly_crystallised": false, "strongest_bragg_peak_of_the_cations": 0.18, "barriers_ev": {"electrons": 1.324, "holes": -0.38}, "r2scan_gap_at_one_k_point_ev": 1.325, "largest_force_left_ev_angstrom": 0.193, "structure_from_learned_potential": {"lattice_angstrom": [[9.567, 5.524, 0.0], [-9.567, 5.524, 0.0], [0.0, 0.0, 46.936]], "sites_fractional": [["Ga", 0.9961, 0.4954, 0.5977], ["Ga", 0.1642, 0.8278, 0.6011], ["Ga", 0.0048, 0.0021, 0.5998], ["Ga", 0.1662, 0.3337, 0.5939], ["Ga", 0.3324, 0.6647, 0.5987], ["Ga", 0.3372, 0.1706, 0.5991], ["Ga", 0.4991, 0.4969, 0.5971], ["Ga", 0.6632, 0.829, 0.5977], ["Ga", 0.5038, 0.003, 0.5902], ["Ga", 0.6648, 0.3316, 0.5968], ["Ga", 0.8356, 0.6731, 0.5967], ["Ga", 0.8332, 0.1609, 0.5971], ["N", 0.1653, 0.6633, 0.5851], ["N", 0.3328, 1.0, 0.5862], ["N", 0.17, 0.1651, 0.584], ["N", 0.3366, 0.5026, 0.5835], ["N", 0.4979, 0.8324, 0.584], ["N", 0.4987, 0.3315, 0.5835], ["N", 0.6644, 0.6642, 0.5835], ["N", 0.834, 0.9932, 0.5846], ["N", 0.6692, 0.1673, 0.5818], ["N", 0.8322, 0.5022, 0.5844], ["N", 0.0056, 0.8374, 0.5847], ["N", 0.9972, 0.3308, 0.5829], ["Ga", 0.1663, 0.6663, 0.5432], ["Ga", 0.3309, 0.9999, 0.5425], ["Ga", 0.1667, 0.1654, 0.5424], ["Ga", 0.3345, 0.5009, 0.542], ["Ga", 0.4998, 0.8313, 0.5416], ["Ga", 0.4995, 0.333, 0.5422], ["Ga", 0.6665, 0.666, 0.5422], ["Ga", 0.8341, 0.999, 0.5428], ["Ga", 0.6688, 0.1684, 0.5408], ["Ga", 0.8335, 0.5007, 0.5425], ["Ga", 0.0011, 0.8345, 0.543], ["Ga", 0.9992, 0.3333, 0.5418], ["N", 0.0, 0.5, 0.5288], ["N", 0.1667, 0.8333, 0.5288], ["N", 0.0, 0.0, 0.5288], ["N", 0.1667, 0.3333, 0.5288], ["N", 0.3333, 0.6667, 0.5288], ["N", 0.3333, 0.1667, 0.5288], ["N", 0.5, 0.5, 0.5288], ["N", 0.6667, 0.8333, 0.5288], ["N", 0.5, 0.0, 0.5288], ["N", 0.6667, 0.3333, 0.5288], ["N", 0.8333, 0.6667, 0.5288], ["N", 0.8333, 0.1667, 0.5288], ["Ga", 0.0, 0.5, 0.4871], ["Ga", 0.1667, 0.8333, 0.4871], ["Ga", 0.0, 0.0, 0.4871], ["Ga", 0.1667, 0.3333, 0.4871], ["Ga", 0.3333, 0.6667, 0.4871], ["Ga", 0.3333, 0.1667, 0.4871], ["Ga", 0.5, 0.5, 0.4871], ["Ga", 0.6667, 0.8333, 0.4871], ["Ga", 0.5, 0.0, 0.4871], ["Ga", 0.6667, 0.3333, 0.4871], ["Ga", 0.8333, 0.6667, 0.4871], ["Ga", 0.8333, 0.1667, 0.4871], ["N", 0.1667, 0.6667, 0.4735], ["N", 0.3333, 1.0, 0.4735], ["N", 0.1667, 0.1667, 0.4735], ["N", 0.3333, 0.5, 0.4735], ["N", 0.5, 0.8333, 0.4735], ["N", 0.5, 0.3333, 0.4735], ["N", 0.6667, 0.6667, 0.4735], ["N", 0.8333, 1.0, 0.4735], ["N", 0.6667, 0.1667, 0.4735], ["N", 0.8333, 0.5, 0.4735], ["N", 0.0, 0.8333, 0.4735], ["N", 1.0, 0.3333, 0.4735], ["Ga", 0.1667, 0.6667, 0.4318], ["Ga", 0.3333, 1.0, 0.4318], ["Ga", 0.1667, 0.1667, 0.4318], ["Ga", 0.3333, 0.5, 0.4318], ["Ga", 0.5, 0.8333, 0.4318], ["Ga", 0.5, 0.3333, 0.4318], ["Ga", 0.6667, 0.6667, 0.4318], ["Ga", 0.8333, 1.0, 0.4318], ["Ga", 0.6667, 0.1667, 0.4318], ["Ga", 0.8333, 0.5, 0.4318], ["Ga", 0.0, 0.8333, 0.4318], ["Ga", 1.0, 0.3333, 0.4318], ["N", 0.0, 0.5, 0.4181], ["N", 0.1667, 0.8333, 0.4181], ["N", 0.0, 0.0, 0.4181], ["N", 0.1667, 0.3333, 0.4181], ["N", 0.3333, 0.6667, 0.4181], ["N", 0.3333, 0.1667, 0.4181], ["N", 0.5, 0.5, 0.4181], ["N", 0.6667, 0.8333, 0.4181], ["N", 0.5, 0.0, 0.4181], ["N", 0.6667, 0.3333, 0.4181], ["N", 0.8333, 0.6667, 0.4181], ["N", 0.8333, 0.1667, 0.4181], ["Ga", 0.0, 0.5, 0.3764], ["Ga", 0.1667, 0.8333, 0.3764], ["Ga", 0.0, 0.0, 0.3764], ["Ga", 0.1667, 0.3333, 0.3764], ["Ga", 0.3333, 0.6667, 0.3764], ["Ga", 0.3333, 0.1667, 0.3764], ["Ga", 0.5, 0.5, 0.3764], ["Ga", 0.6667, 0.8333, 0.3764], ["Ga", 0.5, 0.0, 0.3764], ["Ga", 0.6667, 0.3333, 0.3764], ["Ga", 0.8333, 0.6667, 0.3764], ["Ga", 0.8333, 0.1667, 0.3764], ["N", 0.1667, 0.6667, 0.3628], ["N", 0.3333, 1.0, 0.3628], ["N", 0.1667, 0.1667, 0.3628], ["N", 0.3333, 0.5, 0.3628], ["N", 0.5, 0.8333, 0.3628], ["N", 0.5, 0.3333, 0.3628], ["N", 0.6667, 0.6667, 0.3628], ["N", 0.8333, 1.0, 0.3628], ["N", 0.6667, 0.1667, 0.3628], ["N", 0.8333, 0.5, 0.3628], ["N", 0.0, 0.8333, 0.3628], ["N", 1.0, 0.3333, 0.3628], ["H", 0.3333, 1.0, 0.3411], ["H", 0.1667, 0.1667, 0.3411], ["H", 0.3333, 0.5, 0.3411], ["H", 0.5, 0.8333, 0.3411], ["H", 0.6667, 0.6667, 0.3411], ["H", 0.6667, 0.1667, 0.3411], ["H", 0.8333, 0.5, 0.3411], ["H", 0.0, 0.8333, 0.3411], ["H", 1.0, 0.3333, 0.3411], ["Ga", 0.0058, 0.5044, 0.0013], ["Ga", 0.169, 0.8375, 0.9989], ["Ga", 0.0015, 0.0032, 0.0001], ["Ga", 0.1646, 0.3327, 0.0044], ["Ga", 0.3382, 0.6745, 0.0019], ["Ga", 0.3325, 0.1661, 0.9982], ["Ga", 0.5032, 0.5027, 0.9997], ["Ga", 0.6726, 0.8394, 0.0002], ["Ga", 0.5001, 0.0048, 0.0007], ["Ga", 0.6728, 0.338, 0.0014], ["Ga", 0.8427, 0.6737, 0.9976], ["Ga", 0.8379, 0.1709, 0.999], ["N", 0.1713, 0.6727, 0.0138], ["N", 0.3341, 0.0021, 0.014], ["N", 0.1691, 0.1676, 0.0141], ["N", 0.3369, 0.5045, 0.0139], ["N", 0.5049, 0.8391, 0.0138], ["N", 0.5017, 0.335, 0.0127], ["N", 0.6717, 0.6699, 0.0118], ["N", 0.8359, 0.0051, 0.0142], ["N", 0.6697, 0.169, 0.013], ["N", 0.838, 0.5061, 0.014], ["N", 0.0041, 0.8374, 0.0138], ["N", 0.9986, 0.3354, 0.0151], ["Ga", 0.1671, 0.668, 0.0555], ["Ga", 0.3329, 1.0, 0.0552], ["Ga", 0.1671, 0.1654, 0.0556], ["Ga", 0.3346, 0.5011, 0.0558], ["Ga", 0.5012, 0.8346, 0.0555], ["Ga", 0.4996, 0.3329, 0.0549], ["Ga", 0.6682, 0.6672, 0.0546], ["Ga", 0.834, 0.0011, 0.0554], ["Ga", 0.6675, 0.1667, 0.0552], ["Ga", 0.8341, 0.5016, 0.0553], ["Ga", 0.0005, 0.8334, 0.055], ["Ga", 0.9986, 0.3332, 0.0561], ["N", 0.0, 0.5, 0.069], ["N", 0.1667, 0.8333, 0.069], ["N", 0.0, 0.0, 0.069], ["N", 0.1667, 0.3333, 0.069], ["N", 0.3333, 0.6667, 0.069], ["N", 0.3333, 0.1667, 0.069], ["N", 0.5, 0.5, 0.069], ["N", 0.6667, 0.8333, 0.069], ["N", 0.5, 0.0, 0.069], ["N", 0.6667, 0.3333, 0.069], ["N", 0.8333, 0.6667, 0.069], ["N", 0.8333, 0.1667, 0.069], ["Ga", 0.0, 0.5, 0.1107], ["Ga", 0.1667, 0.8333, 0.1107], ["Ga", 0.0, 0.0, 0.1107], ["Ga", 0.1667, 0.3333, 0.1107], ["Ga", 0.3333, 0.6667, 0.1107], ["Ga", 0.3333, 0.1667, 0.1107], ["Ga", 0.5, 0.5, 0.1107], ["Ga", 0.6667, 0.8333, 0.1107], ["Ga", 0.5, 0.0, 0.1107], ["Ga", 0.6667, 0.3333, 0.1107], ["Ga", 0.8333, 0.6667, 0.1107], ["Ga", 0.8333, 0.1667, 0.1107], ["N", 0.1667, 0.6667, 0.1243], ["N", 0.3333, 1.0, 0.1243], ["N", 0.1667, 0.1667, 0.1243], ["N", 0.3333, 0.5, 0.1243], ["N", 0.5, 0.8333, 0.1243], ["N", 0.5, 0.3333, 0.1243], ["N", 0.6667, 0.6667, 0.1243], ["N", 0.8333, 1.0, 0.1243], ["N", 0.6667, 0.1667, 0.1243], ["N", 0.8333, 0.5, 0.1243], ["N", 0.0, 0.8333, 0.1243], ["N", 1.0, 0.3333, 0.1243], ["Ga", 0.1667, 0.6667, 0.166], ["Ga", 0.3333, 1.0, 0.166], ["Ga", 0.1667, 0.1667, 0.166], ["Ga", 0.3333, 0.5, 0.166], ["Ga", 0.5, 0.8333, 0.166], ["Ga", 0.5, 0.3333, 0.166], ["Ga", 0.6667, 0.6667, 0.166], ["Ga", 0.8333, 1.0, 0.166], ["Ga", 0.6667, 0.1667, 0.166], ["Ga", 0.8333, 0.5, 0.166], ["Ga", 0.0, 0.8333, 0.166], ["Ga", 1.0, 0.3333, 0.166], ["N", 0.0, 0.5, 0.1796], ["N", 0.1667, 0.8333, 0.1796], ["N", 0.0, 0.0, 0.1796], ["N", 0.1667, 0.3333, 0.1796], ["N", 0.3333, 0.6667, 0.1796], ["N", 0.3333, 0.1667, 0.1796], ["N", 0.5, 0.5, 0.1796], ["N", 0.6667, 0.8333, 0.1796], ["N", 0.5, 0.0, 0.1796], ["N", 0.6667, 0.3333, 0.1796], ["N", 0.8333, 0.6667, 0.1796], ["N", 0.8333, 0.1667, 0.1796], ["Ga", 0.0, 0.5, 0.2213], ["Ga", 0.1667, 0.8333, 0.2213], ["Ga", 0.0, 0.0, 0.2213], ["Ga", 0.1667, 0.3333, 0.2213], ["Ga", 0.3333, 0.6667, 0.2213], ["Ga", 0.3333, 0.1667, 0.2213], ["Ga", 0.5, 0.5, 0.2213], ["Ga", 0.6667, 0.8333, 0.2213], ["Ga", 0.5, 0.0, 0.2213], ["Ga", 0.6667, 0.3333, 0.2213], ["Ga", 0.8333, 0.6667, 0.2213], ["Ga", 0.8333, 0.1667, 0.2213], ["N", 0.1667, 0.6667, 0.235], ["N", 0.3333, 1.0, 0.235], ["N", 0.1667, 0.1667, 0.235], ["N", 0.3333, 0.5, 0.235], ["N", 0.5, 0.8333, 0.235], ["N", 0.5, 0.3333, 0.235], ["N", 0.6667, 0.6667, 0.235], ["N", 0.8333, 1.0, 0.235], ["N", 0.6667, 0.1667, 0.235], ["N", 0.8333, 0.5, 0.235], ["N", 0.0, 0.8333, 0.235], ["N", 1.0, 0.3333, 0.235], ["H", 0.3333, 1.0, 0.2567], ["H", 0.1667, 0.1667, 0.2567], ["H", 0.3333, 0.5, 0.2567], ["H", 0.5, 0.8333, 0.2567], ["H", 0.6667, 0.6667, 0.2567], ["H", 0.6667, 0.1667, 0.2567], ["H", 0.8333, 0.5, 0.2567], ["H", 0.0, 0.8333, 0.2567], ["H", 1.0, 0.3333, 0.2567], ["Ti", 0.6697, 0.6301, 0.6548], ["N", 0.323, 0.6452, 0.8392], ["O", 0.0127, 0.5059, 0.9621], ["O", 0.4537, 0.301, 0.7763], ["Ti", 0.4752, 0.737, 0.6663], ["O", 0.6756, 0.7115, 0.745], ["O", 0.9243, 0.2239, 0.7871], ["O", 0.8563, 0.1793, 0.9593], ["O", 0.152, 0.9397, 0.9106], ["O", 0.4874, 0.0435, 0.743], ["Ti", 0.8488, 0.5088, 0.9439], ["Ca", 0.1556, 0.482, 0.6638], ["N", 0.6493, 0.9868, 0.9138], ["N", 0.538, 0.9277, 0.8526], ["Ti", 0.6407, 0.5149, 0.8808], ["N", 0.7683, 0.5222, 0.8533], ["Ca", 0.6405, 0.3841, 0.8113], ["O", 0.5182, 0.4841, 0.6371], ["Ca", 0.9224, 0.0322, 0.8012], ["O", 0.8816, 0.1065, 0.8436], ["O", 0.5051, 0.1824, 0.6863], ["O", 0.8213, 0.2606, 0.6884], ["O", 0.4647, 0.3637, 0.8906], ["Ca", 0.9155, 0.7049, 0.8222], ["O", 0.8377, 0.7176, 0.6354], ["Ca", 0.7111, 0.212, 0.924], ["O", 0.1969, 0.2761, 0.7967], ["O", 0.7735, 0.9879, 0.7082], ["N", 0.3956, 0.9442, 0.799], ["O", 0.6977, 0.3557, 0.9618], ["Ti", 0.0872, 0.3479, 0.775], ["O", 0.343, 0.1897, 0.6407], ["Ca", 0.6438, 0.0899, 0.7823], ["O", 0.9682, 0.468, 0.6371], ["Ti", 0.3179, 0.0071, 0.9372], ["Ti", 0.7906, 0.9052, 0.7393], ["O", 0.3771, 0.8402, 0.9125], ["O", 0.7133, 0.507, 0.6735], ["N", 0.3274, 0.9748, 0.863], ["Ti", 0.3699, 0.4027, 0.7808], ["O", 0.0298, 0.0417, 0.6396], ["N", 0.199, 0.2914, 0.6878], ["O", 0.9382, 0.7539, 0.7095], ["Ca", 0.5104, 0.3351, 0.936], ["O", 0.7254, 0.244, 0.8164], ["O", 0.1769, 0.3388, 0.6326], ["Ti", 0.3584, 0.8544, 0.8344], ["O", 0.9907, 0.4283, 0.8503], ["O", 0.2012, 0.9979, 0.7044], ["N", 0.6445, 0.2928, 0.636], ["Ca", 0.8216, 0.9736, 0.6623], ["O", 0.7289, 0.9548, 0.7694], ["Ca", 0.2078, 0.6032, 0.7349], ["O", 0.3523, 0.6777, 0.961], ["O", 0.032, 0.371, 0.7386], ["Ti", 0.3786, 0.1808, 0.8723], ["O", 0.1741, 0.8436, 0.9589], ["Ti", 0.185, 0.2069, 0.6539], ["Ti", 0.3424, 0.4357, 0.7088], ["Ca", 0.9757, 0.6697, 0.6665], ["O", 0.9675, 0.1734, 0.9136], ["O", 0.4621, 0.2474, 0.8393], ["O", 0.4852, 0.4029, 0.7049], ["O", 0.1582, 0.3504, 0.9652], ["Ti", 0.0324, 0.3352, 0.9332], ["Ti", 0.8343, 0.2418, 0.8441], ["Ti", 0.6801, 0.6775, 0.7837], ["O", 0.1621, 0.8179, 0.6394], ["O", 0.1751, 0.783, 0.7442], ["N", 0.7455, 0.486, 0.9095], ["O", 0.6233, 0.7067, 0.6836], ["Ca", 0.6212, 0.0708, 0.705], ["O", 0.3452, 0.6008, 0.6942], ["Ca", 0.3238, 0.4552, 0.8735], ["Ti", 0.9916, 0.8608, 0.9378], ["Ti", 0.5007, 0.9809, 0.8859], ["O", 0.6714, 0.8676, 0.9609], ["O", 0.8726, 0.8888, 0.9129], ["O", 0.2352, 0.0286, 0.7639], ["Ti", 0.3158, 0.4998, 0.9498], ["O", 0.9663, 0.945, 0.7515], ["Ca", 0.3217, 0.9789, 0.6672], ["O", 0.7511, 0.2603, 0.876], ["Ca", 0.7199, 0.5567, 0.7222], ["O", 0.7695, 0.5835, 0.7839], ["O", 0.0379, 0.5474, 0.6981], ["Ca", 0.5771, 0.7506, 0.8402], ["N", 0.8771, 0.6797, 0.9571], ["O", 0.7667, 0.3863, 0.7349], ["O", 0.4736, 0.4904, 0.9596], ["Ca", 0.2883, 0.111, 0.8098], ["N", 0.3292, 0.143, 0.9585], ["Ti", 0.9069, 0.3909, 0.7169], ["O", 0.4691, 0.13, 0.9081], ["O", 0.5682, 0.6274, 0.8767], ["Ca", 0.396, 0.1908, 0.7292], ["Ca", 0.1684, 0.6641, 0.927], ["O", 0.6315, 0.7935, 0.6363], ["O", 0.3404, 0.6572, 0.6379], ["Ti", 0.8752, 0.4823, 0.8795], ["Ti", 0.1442, 0.5737, 0.8283], ["O", 0.2261, 0.1937, 0.8663], ["Ti", 0.0797, 0.8836, 0.7304], ["N", 0.1393, 0.7388, 0.8343], ["N", 0.2172, 0.4663, 0.917], ["N", 0.3017, 0.4378, 0.7481], ["Ti", 0.1334, 0.8426, 0.8685], ["O", 0.0321, 0.6642, 0.8892], ["O", 0.9332, 0.4132, 0.9163], ["N", 0.9725, 0.9865, 0.9605], ["O", 0.135, 0.5196, 0.7891], ["N", 0.8106, 0.1475, 0.6361], ["Ti", 0.5229, 0.876, 0.9399], ["Ti", 0.5425, 0.3245, 0.6626], ["Ti", 0.3267, 0.9327, 0.7633], ["O", 0.5098, 0.5631, 0.8008], ["O", 0.4874, 0.9999, 0.9604], ["O", 0.4809, 0.8939, 0.6751], ["Ti", 0.8387, 0.005, 0.9372], ["Ca", 0.9986, 0.0548, 0.8768], ["O", 0.7745, 0.8009, 0.8119], ["Ti", 0.8101, 0.295, 0.6503], ["O", 0.0316, 0.9029, 0.8495]]}, "structure_after_r2scan": {"lattice_angstrom": [[9.567, 5.524, 0.0], [-9.567, 5.524, 0.0], [0.0, 0.0, 46.936]], "sites_fractional": [["Ga", 0.9936, 0.4939, 0.5979], ["Ga", 0.1636, 0.8285, 0.6016], ["Ga", 0.0012, 0.0006, 0.6005], ["Ga", 0.1653, 0.3335, 0.5941], ["Ga", 0.3317, 0.6649, 0.5994], ["Ga", 0.3354, 0.1703, 0.6], ["Ga", 0.4976, 0.4967, 0.5974], ["Ga", 0.6622, 0.8291, 0.5986], ["Ga", 0.5033, 0.0036, 0.5913], ["Ga", 0.6626, 0.3306, 0.5979], ["Ga", 0.8336, 0.6719, 0.5967], ["Ga", 0.832, 0.1609, 0.5977], ["N", 0.1639, 0.6629, 0.5855], ["N", 0.3321, 0.0004, 0.5864], ["N", 0.1681, 0.1642, 0.5844], ["N", 0.3354, 0.5027, 0.5837], ["N", 0.4971, 0.8326, 0.5844], ["N", 0.497, 0.3308, 0.5839], ["N", 0.6627, 0.6643, 0.5836], ["N", 0.8323, 0.9932, 0.5848], ["N", 0.6686, 0.1679, 0.5822], ["N", 0.8299, 0.5008, 0.5845], ["N", 0.0042, 0.8372, 0.5849], ["N", 0.9963, 0.3305, 0.583], ["Ga", 0.1662, 0.6662, 0.5435], ["Ga", 0.331, 0.0001, 0.5429], ["Ga", 0.1665, 0.1651, 0.5428], ["Ga", 0.3344, 0.5011, 0.5423], ["Ga", 0.4998, 0.8316, 0.5421], ["Ga", 0.4994, 0.3329, 0.5426], ["Ga", 0.6662, 0.6663, 0.5425], ["Ga", 0.8338, 0.9988, 0.5432], ["Ga", 0.6686, 0.1684, 0.5413], ["Ga", 0.833, 0.5003, 0.5428], ["Ga", 0.001, 0.8347, 0.5433], ["Ga", 0.999, 0.3332, 0.542], ["N", 0.0, 0.5, 0.5288], ["N", 0.1667, 0.8333, 0.5288], ["N", 0.0, 0.0, 0.5288], ["N", 0.1667, 0.3333, 0.5288], ["N", 0.3333, 0.6667, 0.5288], ["N", 0.3333, 0.1667, 0.5288], ["N", 0.5, 0.5, 0.5288], ["N", 0.6667, 0.8333, 0.5288], ["N", 0.5, 0.0, 0.5288], ["N", 0.6667, 0.3333, 0.5288], ["N", 0.8333, 0.6667, 0.5288], ["N", 0.8333, 0.1667, 0.5288], ["Ga", 0.0, 0.5, 0.4871], ["Ga", 0.1667, 0.8333, 0.4871], ["Ga", 0.0, 0.0, 0.4871], ["Ga", 0.1667, 0.3333, 0.4871], ["Ga", 0.3333, 0.6667, 0.4871], ["Ga", 0.3333, 0.1667, 0.4871], ["Ga", 0.5, 0.5, 0.4871], ["Ga", 0.6667, 0.8333, 0.4871], ["Ga", 0.5, 0.0, 0.4871], ["Ga", 0.6667, 0.3333, 0.4871], ["Ga", 0.8333, 0.6667, 0.4871], ["Ga", 0.8333, 0.1667, 0.4871], ["N", 0.1667, 0.6667, 0.4735], ["N", 0.3333, 1.0, 0.4735], ["N", 0.1667, 0.1667, 0.4735], ["N", 0.3333, 0.5, 0.4735], ["N", 0.5, 0.8333, 0.4735], ["N", 0.5, 0.3333, 0.4735], ["N", 0.6667, 0.6667, 0.4735], ["N", 0.8333, 1.0, 0.4735], ["N", 0.6667, 0.1667, 0.4735], ["N", 0.8333, 0.5, 0.4735], ["N", 0.0, 0.8333, 0.4735], ["N", 1.0, 0.3333, 0.4735], ["Ga", 0.1667, 0.6667, 0.4318], ["Ga", 0.3333, 1.0, 0.4318], ["Ga", 0.1667, 0.1667, 0.4318], ["Ga", 0.3333, 0.5, 0.4318], ["Ga", 0.5, 0.8333, 0.4318], ["Ga", 0.5, 0.3333, 0.4318], ["Ga", 0.6667, 0.6667, 0.4318], ["Ga", 0.8333, 1.0, 0.4318], ["Ga", 0.6667, 0.1667, 0.4318], ["Ga", 0.8333, 0.5, 0.4318], ["Ga", 0.0, 0.8333, 0.4318], ["Ga", 1.0, 0.3333, 0.4318], ["N", 0.0, 0.5, 0.4181], ["N", 0.1667, 0.8333, 0.4181], ["N", 0.0, 0.0, 0.4181], ["N", 0.1667, 0.3333, 0.4181], ["N", 0.3333, 0.6667, 0.4181], ["N", 0.3333, 0.1667, 0.4181], ["N", 0.5, 0.5, 0.4181], ["N", 0.6667, 0.8333, 0.4181], ["N", 0.5, 0.0, 0.4181], ["N", 0.6667, 0.3333, 0.4181], ["N", 0.8333, 0.6667, 0.4181], ["N", 0.8333, 0.1667, 0.4181], ["Ga", 0.0, 0.5, 0.3764], ["Ga", 0.1667, 0.8333, 0.3764], ["Ga", 0.0, 0.0, 0.3764], ["Ga", 0.1667, 0.3333, 0.3764], ["Ga", 0.3333, 0.6667, 0.3764], ["Ga", 0.3333, 0.1667, 0.3764], ["Ga", 0.5, 0.5, 0.3764], ["Ga", 0.6667, 0.8333, 0.3764], ["Ga", 0.5, 0.0, 0.3764], ["Ga", 0.6667, 0.3333, 0.3764], ["Ga", 0.8333, 0.6667, 0.3764], ["Ga", 0.8333, 0.1667, 0.3764], ["N", 0.1667, 0.6667, 0.3628], ["N", 0.3333, 1.0, 0.3628], ["N", 0.1667, 0.1667, 0.3628], ["N", 0.3333, 0.5, 0.3628], ["N", 0.5, 0.8333, 0.3628], ["N", 0.5, 0.3333, 0.3628], ["N", 0.6667, 0.6667, 0.3628], ["N", 0.8333, 1.0, 0.3628], ["N", 0.6667, 0.1667, 0.3628], ["N", 0.8333, 0.5, 0.3628], ["N", 0.0, 0.8333, 0.3628], ["N", 1.0, 0.3333, 0.3628], ["H", 0.3333, 1.0, 0.3411], ["H", 0.1667, 0.1667, 0.3411], ["H", 0.3333, 0.5, 0.3411], ["H", 0.5, 0.8333, 0.3411], ["H", 0.6667, 0.6667, 0.3411], ["H", 0.6667, 0.1667, 0.3411], ["H", 0.8333, 0.5, 0.3411], ["H", 0.0, 0.8333, 0.3411], ["H", 1.0, 0.3333, 0.3411], ["Ga", 0.0029, 0.502, 0.0001], ["Ga", 0.1677, 0.8365, 0.9984], ["Ga", 0.9996, 0.0, 0.9992], ["Ga", 0.1625, 0.3311, 0.0043], ["Ga", 0.3367, 0.6722, 0.0015], ["Ga", 0.3319, 0.1652, 0.9986], ["Ga", 0.5016, 0.5019, 0.9999], ["Ga", 0.6707, 0.8378, 0.9999], ["Ga", 0.4994, 0.0031, 0.0002], ["Ga", 0.673, 0.3376, 0.0011], ["Ga", 0.8404, 0.671, 0.9969], ["Ga", 0.8366, 0.1687, 0.9985], ["N", 0.1691, 0.6705, 0.0131], ["N", 0.3333, 1.0, 0.0139], ["N", 0.1668, 0.1657, 0.0139], ["N", 0.3347, 0.5027, 0.0141], ["N", 0.5032, 0.8375, 0.0137], ["N", 0.5021, 0.3347, 0.0128], ["N", 0.6707, 0.669, 0.0119], ["N", 0.835, 0.0035, 0.0139], ["N", 0.6689, 0.1678, 0.0128], ["N", 0.8378, 0.5051, 0.0139], ["N", 0.0027, 0.835, 0.0134], ["N", 0.9969, 0.3343, 0.0148], ["Ga", 0.1666, 0.6677, 0.055], ["Ga", 0.3328, 0.9995, 0.055], ["Ga", 0.1665, 0.1651, 0.0554], ["Ga", 0.3342, 0.5009, 0.0557], ["Ga", 0.5009, 0.8344, 0.0553], ["Ga", 0.4999, 0.3331, 0.0548], ["Ga", 0.6683, 0.6673, 0.0544], ["Ga", 0.8341, 0.001, 0.055], ["Ga", 0.6673, 0.1666, 0.0549], ["Ga", 0.8343, 0.5017, 0.055], ["Ga", 0.0003, 0.8332, 0.0546], ["Ga", 0.9982, 0.3333, 0.0558], ["N", 0.0, 0.5, 0.069], ["N", 0.1667, 0.8333, 0.069], ["N", 0.0, 0.0, 0.069], ["N", 0.1667, 0.3333, 0.069], ["N", 0.3333, 0.6667, 0.069], ["N", 0.3333, 0.1667, 0.069], ["N", 0.5, 0.5, 0.069], ["N", 0.6667, 0.8333, 0.069], ["N", 0.5, 0.0, 0.069], ["N", 0.6667, 0.3333, 0.069], ["N", 0.8333, 0.6667, 0.069], ["N", 0.8333, 0.1667, 0.069], ["Ga", 0.0, 0.5, 0.1107], ["Ga", 0.1667, 0.8333, 0.1107], ["Ga", 0.0, 0.0, 0.1107], ["Ga", 0.1667, 0.3333, 0.1107], ["Ga", 0.3333, 0.6667, 0.1107], ["Ga", 0.3333, 0.1667, 0.1107], ["Ga", 0.5, 0.5, 0.1107], ["Ga", 0.6667, 0.8333, 0.1107], ["Ga", 0.5, 0.0, 0.1107], ["Ga", 0.6667, 0.3333, 0.1107], ["Ga", 0.8333, 0.6667, 0.1107], ["Ga", 0.8333, 0.1667, 0.1107], ["N", 0.1667, 0.6667, 0.1243], ["N", 0.3333, 1.0, 0.1243], ["N", 0.1667, 0.1667, 0.1243], ["N", 0.3333, 0.5, 0.1243], ["N", 0.5, 0.8333, 0.1243], ["N", 0.5, 0.3333, 0.1243], ["N", 0.6667, 0.6667, 0.1243], ["N", 0.8333, 1.0, 0.1243], ["N", 0.6667, 0.1667, 0.1243], ["N", 0.8333, 0.5, 0.1243], ["N", 0.0, 0.8333, 0.1243], ["N", 1.0, 0.3333, 0.1243], ["Ga", 0.1667, 0.6667, 0.166], ["Ga", 0.3333, 1.0, 0.166], ["Ga", 0.1667, 0.1667, 0.166], ["Ga", 0.3333, 0.5, 0.166], ["Ga", 0.5, 0.8333, 0.166], ["Ga", 0.5, 0.3333, 0.166], ["Ga", 0.6667, 0.6667, 0.166], ["Ga", 0.8333, 1.0, 0.166], ["Ga", 0.6667, 0.1667, 0.166], ["Ga", 0.8333, 0.5, 0.166], ["Ga", 0.0, 0.8333, 0.166], ["Ga", 1.0, 0.3333, 0.166], ["N", 0.0, 0.5, 0.1796], ["N", 0.1667, 0.8333, 0.1796], ["N", 0.0, 0.0, 0.1796], ["N", 0.1667, 0.3333, 0.1796], ["N", 0.3333, 0.6667, 0.1796], ["N", 0.3333, 0.1667, 0.1796], ["N", 0.5, 0.5, 0.1796], ["N", 0.6667, 0.8333, 0.1796], ["N", 0.5, 0.0, 0.1796], ["N", 0.6667, 0.3333, 0.1796], ["N", 0.8333, 0.6667, 0.1796], ["N", 0.8333, 0.1667, 0.1796], ["Ga", 0.0, 0.5, 0.2213], ["Ga", 0.1667, 0.8333, 0.2213], ["Ga", 0.0, 0.0, 0.2213], ["Ga", 0.1667, 0.3333, 0.2213], ["Ga", 0.3333, 0.6667, 0.2213], ["Ga", 0.3333, 0.1667, 0.2213], ["Ga", 0.5, 0.5, 0.2213], ["Ga", 0.6667, 0.8333, 0.2213], ["Ga", 0.5, 0.0, 0.2213], ["Ga", 0.6667, 0.3333, 0.2213], ["Ga", 0.8333, 0.6667, 0.2213], ["Ga", 0.8333, 0.1667, 0.2213], ["N", 0.1667, 0.6667, 0.235], ["N", 0.3333, 1.0, 0.235], ["N", 0.1667, 0.1667, 0.235], ["N", 0.3333, 0.5, 0.235], ["N", 0.5, 0.8333, 0.235], ["N", 0.5, 0.3333, 0.235], ["N", 0.6667, 0.6667, 0.235], ["N", 0.8333, 1.0, 0.235], ["N", 0.6667, 0.1667, 0.235], ["N", 0.8333, 0.5, 0.235], ["N", 0.0, 0.8333, 0.235], ["N", 1.0, 0.3333, 0.235], ["H", 0.3333, 1.0, 0.2567], ["H", 0.1667, 0.1667, 0.2567], ["H", 0.3333, 0.5, 0.2567], ["H", 0.5, 0.8333, 0.2567], ["H", 0.6667, 0.6667, 0.2567], ["H", 0.6667, 0.1667, 0.2567], ["H", 0.8333, 0.5, 0.2567], ["H", 0.0, 0.8333, 0.2567], ["H", 1.0, 0.3333, 0.2567], ["Ti", 0.6648, 0.6285, 0.6548], ["N", 0.3014, 0.6134, 0.843], ["O", 0.0063, 0.499, 0.9607], ["O", 0.4575, 0.3118, 0.7802], ["Ti", 0.472, 0.7351, 0.668], ["O", 0.6795, 0.7205, 0.7437], ["O", 0.9403, 0.1751, 0.7769], ["O", 0.8533, 0.1738, 0.9589], ["O", 0.1587, 0.9595, 0.9095], ["O", 0.4817, 0.0339, 0.75], ["Ti", 0.8455, 0.5053, 0.9414], ["Ca", 0.1513, 0.4806, 0.6634], ["N", 0.6531, 0.974, 0.9139], ["N", 0.5276, 0.9052, 0.8496], ["Ti", 0.6134, 0.4468, 0.8732], ["N", 0.7797, 0.5088, 0.8507], ["Ca", 0.6607, 0.3761, 0.8074], ["O", 0.5121, 0.484, 0.6372], ["Ca", 0.9289, 0.0142, 0.8053], ["O", 0.8839, 0.102, 0.8442], ["O", 0.5041, 0.1824, 0.6884], ["O", 0.8166, 0.2568, 0.6896], ["O", 0.4279, 0.3325, 0.8962], ["Ca", 0.9183, 0.7004, 0.8214], ["O", 0.8327, 0.7094, 0.6351], ["Ca", 0.7015, 0.2023, 0.9246], ["O", 0.2139, 0.3003, 0.8014], ["O", 0.7665, 0.9918, 0.7126], ["N", 0.356, 0.8749, 0.8007], ["O", 0.7014, 0.3559, 0.9615], ["Ti", 0.0858, 0.3379, 0.7745], ["O", 0.3384, 0.1882, 0.6416], ["Ca", 0.6009, 0.0128, 0.7955], ["O", 0.9607, 0.464, 0.6371], ["Ti", 0.3179, 0.0101, 0.9378], ["Ti", 0.7922, 0.9111, 0.7432], ["O", 0.3802, 0.8362, 0.9115], ["O", 0.7033, 0.5033, 0.6739], ["N", 0.3239, 0.9649, 0.8625], ["Ti", 0.3736, 0.4158, 0.7822], ["O", 0.0195, 0.037, 0.6402], ["N", 0.1783, 0.2828, 0.6876], ["O", 0.9372, 0.7578, 0.7067], ["Ca", 0.5131, 0.3388, 0.9374], ["O", 0.731, 0.2214, 0.8154], ["O", 0.1734, 0.3379, 0.6327], ["Ti", 0.3331, 0.8141, 0.8384], ["O", 0.9682, 0.3981, 0.8583], ["O", 0.209, 0.0049, 0.7081], ["N", 0.637, 0.2865, 0.6369], ["Ca", 0.8154, 0.9781, 0.666], ["O", 0.7151, 0.9107, 0.7775], ["Ca", 0.2058, 0.6094, 0.7329], ["O", 0.3481, 0.6713, 0.9609], ["O", 0.0269, 0.3956, 0.7412], ["Ti", 0.3705, 0.1671, 0.8764], ["O", 0.1717, 0.842, 0.9582], ["Ti", 0.1761, 0.203, 0.6539], ["Ti", 0.3243, 0.4214, 0.7095], ["Ca", 0.9723, 0.6676, 0.6655], ["O", 0.9637, 0.1669, 0.9134], ["O", 0.4979, 0.2742, 0.8476], ["O", 0.4698, 0.3937, 0.7056], ["O", 0.153, 0.3471, 0.9652], ["Ti", 0.0246, 0.3294, 0.9328], ["Ti", 0.8152, 0.2175, 0.8478], ["Ti", 0.683, 0.696, 0.7845], ["O", 0.1637, 0.8232, 0.6399], ["O", 0.1626, 0.7805, 0.7449], ["N", 0.7296, 0.4573, 0.9059], ["O", 0.6187, 0.7042, 0.6842], ["Ca", 0.617, 0.0747, 0.7108], ["O", 0.3388, 0.5919, 0.6946], ["Ca", 0.3077, 0.4255, 0.8736], ["Ti", 0.9876, 0.8523, 0.9364], ["Ti", 0.5201, 0.9856, 0.8826], ["O", 0.6668, 0.8614, 0.9609], ["O", 0.8694, 0.8823, 0.912], ["O", 0.2392, 0.0345, 0.7716], ["Ti", 0.3106, 0.492, 0.9494], ["O", 0.9633, 0.9302, 0.7531], ["Ca", 0.3203, 0.9789, 0.6698], ["O", 0.6834, 0.1691, 0.8757], ["Ca", 0.711, 0.5629, 0.7216], ["O", 0.7621, 0.589, 0.7833], ["O", 0.0346, 0.5482, 0.6967], ["Ca", 0.5632, 0.7214, 0.8415], ["N", 0.8702, 0.6713, 0.9566], ["O", 0.7585, 0.3943, 0.7334], ["O", 0.4711, 0.4891, 0.9604], ["Ca", 0.2936, 0.1384, 0.8154], ["N", 0.3312, 0.145, 0.9593], ["Ti", 0.9015, 0.397, 0.7171], ["O", 0.4624, 0.1195, 0.9095], ["O", 0.5493, 0.5644, 0.8696], ["Ca", 0.4009, 0.1916, 0.7347], ["Ca", 0.1737, 0.665, 0.9283], ["O", 0.6328, 0.7969, 0.6373], ["O", 0.3392, 0.6604, 0.6386], ["Ti", 0.8926, 0.5097, 0.8805], ["Ti", 0.118, 0.536, 0.8346], ["O", 0.2258, 0.1809, 0.8612], ["Ti", 0.0711, 0.8772, 0.73], ["N", 0.1123, 0.6989, 0.8448], ["N", 0.2114, 0.4605, 0.9167], ["N", 0.2827, 0.4237, 0.7489], ["Ti", 0.1299, 0.8453, 0.8709], ["O", 0.0118, 0.6833, 0.8995], ["O", 0.9237, 0.4037, 0.9142], ["N", 0.97, 0.976, 0.9598], ["O", 0.0837, 0.4729, 0.7968], ["N", 0.8091, 0.1463, 0.6367], ["Ti", 0.5174, 0.8696, 0.939], ["Ti", 0.5351, 0.3199, 0.664], ["Ti", 0.3095, 0.9215, 0.7672], ["O", 0.5038, 0.5896, 0.798], ["O", 0.4876, 0.9977, 0.9601], ["O", 0.4788, 0.8906, 0.6791], ["Ti", 0.8309, 0.9954, 0.9363], ["Ca", 0.0016, 0.0495, 0.8777], ["O", 0.7724, 0.7878, 0.817], ["Ti", 0.8046, 0.2911, 0.6515], ["O", 0.0378, 0.9039, 0.8477]]}, "definitions": "The barrier for holes is the channel's valence edge less the insulator's, and that for electrons is the insulator's conduction edge less the channel's. By our own rule, the glass's valence edge passes over one filled level for every 20 anions, which in oxides usually puts it 0.2 to 0.7 eV under the highest, and with nitrogen can put it further. Its conduction edge passes over up to as many empty levels that are spread over fewer than ten atoms.", "run_times": ["r²SCAN and HSE06 on the channel's crystal (4 atoms): 11 s on 16 vCPUs (Intel Xeon).", "melt, quench and vibrations of the glass with PET-MAD, 6 runs (110 atoms): 2,108 to 2,234 s each on 4 vCPUs (AMD EPYC).", "r²SCAN relaxation of the glass in the DFT code, 6 runs (110 atoms): 172 to 1,082 s each on 16 vCPUs (AMD EPYC, Intel Xeon).", "levels of the glass in the DFT code, once with HSE06 and twice with dielectric-dependent PBE0, 6 runs (110 atoms): 370 to 773 s each on 16 vCPUs (AMD EPYC, Intel Xeon).", "melt and quench of the insulator on the channel with PET-MAD, 10 runs (291 atoms): 683 to 1,849 s each on 16 vCPUs (AMD EPYC, Intel Xeon).", "r²SCAN relaxation of the stack in the DFT code, 10 runs (381 atoms): 472 to 1,217 s each on 16 vCPUs (AMD EPYC, Intel Xeon)."]}